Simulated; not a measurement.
{"formula": "Sc2ZrNi4Si4", "space_group": "Immm", "property": "electric field gradients and quadrupole couplings", "method": {"name": "r²SCAN", "program": "our DFT code", "known_error": "In our tests on 74 crystals, 83 quadrupole couplings of various elements lay typically 10% from the measured ones, and within 25% four times in five, though small ones can be far off."}, "notes": ["The gradients are for atoms at rest. Vzz is the tensor's principal value of largest size. A coupling is the size of eQVzz/h, for the isotope's tabulated quadrupole moment Q (Stone, IAEA, INDC(NDS)-0833, 2021). A site's number counts its element's sites in the structure's order.", "The gradient at Ni is less sure than the known error says. In our repeats of gradients over 0.3 × 10²¹ V/m² that passed our other checks, our DFT code's and VASP's sizes differed by over a quarter at 17 of 48 sites of Ni and 12 of 44 of Ir, against 4% of all others."], "caution": "Some of these results are doubtful; see the notes after them.", "values": {"sites": {"Sc": {"Vzz_1e21_V_per_m2": -1.24, "asymmetry": 0.98, "isotope": "45Sc", "quadrupole_coupling_size_MHz": 6.59, "highest_NQR_line_MHz": 1.27}, "Zr": {"Vzz_1e21_V_per_m2": 1.3, "asymmetry": 0.27, "isotope": "91Zr", "quadrupole_coupling_size_MHz": 5.52, "highest_NQR_line_MHz": 1.63}, "Ni": {"Vzz_1e21_V_per_m2": -2.83, "asymmetry": 0.41, "isotope": "61Ni", "quadrupole_coupling_size_MHz": 11.1, "highest_NQR_line_MHz": 5.7}, "Si1": {"Vzz_1e21_V_per_m2": 2.62, "asymmetry": 0.01}, "Si2": {"Vzz_1e21_V_per_m2": -1.96, "asymmetry": 0.5}}}, "structure": {"cell": {"a": 3.821, "b": 6.41, "c": 12.604}, "sites": [["Sc", "4i", 0, 0, 0.3737], ["Zr", "2b", 0, 0.5, 0.5], ["Ni", "8l", 0, 0.197, 0.1776], ["Si", "4g", 0, 0.3064, 0], ["Si", "4j", 0.5, 0, 0.2185]], "relaxed_in": "r²SCAN", "starting_structure": "a calculated one from the Open Quantum Materials Database"}, "ground_state": {"method": "r²SCAN", "program": "our DFT code", "energy_above_hull_meV_per_atom": 0, "magnetic_order": "none"}, "notes_on_the_results": {"notes": ["At Zr, Ni, Si1 and Si2, a coarser mesh of k-points may change the gradient by up to a quarter, or by 0.04 × 10²¹ V/m² where it is small.", "Where the asymmetry is near 1, Vzz's sign and axis say little."]}, "run_times": {"this_property": ["Our DFT code, r²SCAN single point with electric field gradients (11 atoms, 1,280 k-points): 15 s on 16 vCPUs (AMD EPYC).", "Our DFT code, r²SCAN single point with electric field gradients (11 atoms, 648 k-points): 28 s on 4 vCPUs (AMD EPYC).", "Together these used 5.9 vCPU-minutes."]}}